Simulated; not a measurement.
{"formula": "Ca2VO4Cl", "space_group": "Pbcm", "property": "point defect", "of": {"defect": "S on Cl's site"}, "method": {"name": "r²SCAN supercell at one k-point, searched from several starting structures in PBEsol, relaxed in VASP, given its energies by single points in our DFT code, corrected for its size, and set against HSE06's band edges", "program": "VASP 6.6.1 for the supercells' structures, with our DFT code for their energies, our DFT code for the band edges and the permittivity, and pydefect 0.10.1 for the correction", "known_error": "Twenty-four acceptors' levels were 0.26 eV from measured ones on average, and mostly too deep; formation energies were 0.5 eV off for Schottky and Frenkel pairs, nearly all in halides, and a like calculation of neutral oxygen vacancies was 0.8 eV off. All those tests but the oxygen vacancies' had VASP's energies for the supercells, and not our DFT code's. The cells weren't relaxed again in our DFT code, which would usually change the energies only slightly. A capture's relaxation and emission peak are more sensitive to that."}, "notes": ["Charges from +3 to −1 were calculated, in a supercell of 64 atoms whose images lie 9.5 Å apart. There, at one mean-value k-point, away from Γ, VASP relaxed 16 defect structures with PBEsol, and then, with r²SCAN, the best at each charge that the defect held. A relaxation stops, often at its first step in the second functional, once it is predicted to gain under 4 meV more in the first or 8 meV in the second, and that gain is counted. One that runs out of steps may have up to 50 meV left. The size correction (after Kumagai and Oba) uses a static permittivity of 8.7 to 11.1 by axis.", "The remaining notes are on the crystal's structure and ground state.", "In our tests on thirteen oxides of pentavalent V, the gap in r²SCAN was from 13% narrower than the measured one to 30% wider, and more often wider."], "structure": {"cell": {"a": 6.291, "b": 7.13, "c": 11.036}, "sites": [["Ca", "4c", 0.1207, 0.25, 0], ["Ca", "4d", 0.3603, 0.528, 0.25], ["V", "4c", 0.6258, 0.25, 0], ["O", "8e", 0.2107, 0.5651, 0.0286], ["O", "8e", 0.464, 0.231, 0.624], ["Cl", "4d", 0.0146, 0.808, 0.25]], "relaxed_in": "r²SCAN", "starting_structure": "a measured one from the Crystallography Open Database"}, "values": {"host_band_gap_eV": 4.93, "stable_charges": [3, 2, 1, 0, -1], "transition_levels": [{"charges": "+3/+2", "above_valence_band_eV": null, "below_conduction_band_eV": null}, {"charges": "+2/+1", "above_valence_band_eV": null, "below_conduction_band_eV": null}, {"charges": "+1/0", "above_valence_band_eV": null, "below_conduction_band_eV": null}, {"charges": "0/-1", "above_valence_band_eV": 2.69, "below_conduction_band_eV": 2.24}], "formation_energy_with_fermi_level_at_valence_band_top_eV": {"+3": null, "+2": -1.62, "+1": null, "0": 1.2, "-1": 3.89}, "formation_energy_with_fermi_level_in_mid_gap_eV": null, "growth_for_these_energies": {"favours_the_defect": "most", "chemical_potentials_from_elements_at_0_K_eV": {"S": 0.0, "Cl": -1.82}, "in_equilibrium_with": ["elemental S", "solid Ca₅V₃O₁₂Cl from the Materials Project", "solid CaS from the Materials Project"]}, "unpaired_electrons": {"+3": null, "+2": 1, "+1": null, "0": 1, "-1": 0}, "capture_of_a_carrier": {"charge_before": -1, "captures": "hole", "zero_phonon_line_eV": 2.69, "relaxation_energy_eV": 0.92, "mean_phonon_energy_meV": 38, "huang_rhys_factor": 23.8, "classical_barrier_to_nonradiative_capture_eV": 0.86, "emission_peak_if_radiative_eV": 1.77, "emission_width_at_300_K_eV": 0.56}}, "ground_state": {"method": "r²SCAN", "program": "our DFT code", "energy_above_hull_meV_per_atom": 0, "magnetic_order": "none"}, "notes_on_the_results": {"notes": ["Aligned by the mean electrostatic potential, HSE06's valence-band top lies 0.56 eV below r²SCAN's, and its conduction-band bottom 0.55 eV above r²SCAN's, whose gap is 3.82 eV with the supercell's settings. Unless it is said below, a deep level stays put while those edges move, so its depth changes by that edge's shift.", "The formation energies and levels are from single points in our DFT code with r²SCAN, at the same k-point, on the structures that VASP relaxed: the perfect cell's and the defect's at charges of +3, +2, +1, 0 and −1. The elements' energies are our DFT code's too, as the chemical potentials are. The structures, the spins, the orbitals that decide which states count and the relaxation that follows a capture are VASP's. So are r²SCAN's own gap and band edges above, and the energy by which the perfect crystal traps a carrier, which therefore compares only roughly with the energies here.", "At a charge of −1, it has 4 Ca at 2.77 to 2.81 Å and 8 O at 3.31 to 3.44 Å, where Cl had 4 Ca at 2.83 to 2.95 Å and 8 O at 3.24 to 3.43 Å. At a charge of 0, with one unpaired electron and 83% of the atoms' spin on one S, it has 4 Ca at 2.88 to 2.94 Å, 8 O at 3.27 to 3.47 Å and 2 Cl at 3.33 to 3.50 Å, where Cl had 4 Ca at 2.83 to 2.95 Å, 8 O at 3.24 to 3.43 Å and 1 Cl at 3.57 Å. At a charge of +1, it has 1 Cl at 2.09 Å, 4 Ca at 2.90 to 2.98 Å and 8 O at 3.28 to 3.51 Å, where Cl had 4 Ca at 2.83 to 2.95 Å and 8 O at 3.24 to 3.43 Å, and one Cl atom has moved 1.9 Å towards the defect's site. At a charge of +2, with one unpaired electron and 81% of the atoms' spin on one S and one Cl, it has 4 O at 1.66 to 3.57 Å, where Cl had 4 Ca at 2.83 to 2.95 Å and 8 O at 3.24 to 3.43 Å (of which 4 Ca are now 3.18 to 4.03 Å away and 4 O are now 3.65 to 4.28 Å away), and lies 1.2 Å off the site, and one O atom has moved 1.0 Å towards the defect's site. At a charge of +3, it has 5 O at 1.62 to 3.55 Å and 1 Cl at 2.06 Å, where Cl had 4 Ca at 2.83 to 2.95 Å and 8 O at 3.24 to 3.43 Å (of which 4 Ca are now 3.38 to 4.08 Å away and 3 O are now 4.08 to 4.34 Å away), and lies 1.5 Å off the site, and one O atom has moved 1.1 Å towards the defect's site.", "At a charge of −1 the defect can capture a hole from the valence-band top, which frees 2.69 eV. The atoms then move, by 3.4 amu^½ Å in mass-weighted distance, and give 0.92 eV to phonons, so the emission peaks at 1.77 eV. Of that relaxation, 0.37 eV is the correction for the cell's size, mostly for the ions' polarisation beyond it. The motion and its forces are only those within the cell. By the forces that set off that motion, the phonons' mean energy is 38 meV, and so the Huang–Rhys factor is 24. That makes the band 0.44 eV wide at half its height in the cold, and 0.56 eV at 300 K. The two states' parabolas cross 0.86 eV up, which is the classical barrier to capture without light. Any error in HSE06's gap passes into these energies. Stiff modes rule the phonons' mean energy, so the Huang–Rhys factor is a lower bound. The hole is taken from its band's edge, though by this method it first traps itself in this crystal, by 0.81 eV, which would lower the zero-phonon line by as much. In our tests in GaN, this method's emission peaks were 0.15 to 0.9 eV too low.", "Cl₂ and O₂ are taken as no richer than at 1000 K and 1 bar, and all else is at 0 K. With the Fermi level near enough to the valence-band top, or less than 1.04 eV below the conduction-band bottom, its energy is below zero, so it would form until it had pushed the Fermi level back.", "The size correction reaches 1.8 eV, so the energy at a charge of +3 is less sure. By this method, the last hole at a charge of +3 is bound hardly more deeply, if at all, than one that traps itself in the perfect crystal, which gains 0.81 eV with its self-interaction avoided. So it may belong or pass to the host, and that charge may not be stable. Only the nearest neighbours are listed, so longer bonds may be left out. In such a compound of V, HSE06's gap may be too wide as well as too narrow, and the levels' depths err with it. The edges' error also passes into the formation energies of charged states, and of those with a shallow or localised carrier.", "At a charge of +1 this S may be lower if it bonds to a chalcogen atom of the host's, which the search didn't try at that charge. So the values that this is likeliest to change aren't given, and the others are for the structures that were found.", "With two or more holes, this defect may have a lower structure than the search found, since the atoms around it can then bond or move in more ways than were tried. So the values that this is likeliest to change aren't given, and the others are for the structures that were found."]}, "run_times": {"this_property": ["Our DFT code, r²SCAN single point (32 atoms, 24 k-points): 44 s on 4 vCPUs (Intel Xeon).", "Our DFT code, HSE06 single point with band energies (32 atoms, 12 k-points, bands at 1 k-point): 3.4 min on 16 vCPUs (Intel Xeon).", "Our DFT code, r²SCAN single point with band energies (32 atoms, 54 k-points, bands at 4 k-points): 11 s on 16 vCPUs (Intel Xeon).", "Our DFT code, r²SCAN DFPT Γ-point phonons, permittivity and Born charges with their ground state (32 atoms, 24 k-points, further k-points of its own for the field's response): 2.1 min on 16 vCPUs (Intel Xeon).", "pydefect, finite-size charge corrections, 18 runs: 2 to 3 s each on 4 vCPUs (AMD EPYC), summing to 41 s.", "Our DFT code, r²SCAN single point, 6 runs (64 atoms, 1 k-point): from 28 s (charged cell) to 98 s (spin-polarised, charged cell) on 4 vCPUs (Intel Xeon), summing to 4.7 min.", "Its runs, timed or not, include those on the perfect crystal, and any on an element, but not those behind its hull of competing phases."]}}